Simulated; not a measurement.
{"formula": "LaYCl6", "space_group": "R-3", "property": "orbital make-up of the electronic states", "method": {"name": "r²SCAN+rVV10, with Löwdin's projections of the states", "program": "our DFT code", "known_error": "In our tests on 61 crystals, our DFT code and VASP agreed within 0.05 eV on a centre and 1 point on a share nine times in ten, but another choice of orbitals often changes a share by 10 to 60% of itself, and typically moves a centre by 0.1 eV, or by 0.3 for an early metal's d and 0.7 for a metal's p."}, "notes": ["Our DFT code projects the states on free atoms' orbitals, made orthogonal by Löwdin's method, and our own script averages over energy, so counts and shares are approximate.", "A shell's centre is the mean energy of the middle 80% of its filled states, over all its element's atoms, and its marks are the means around their 10% and 90% points. Its count includes its share of the bonds, so a formally empty shell has one too.", "The shares of the highest filled and the lowest empty state are means over any states that are degenerate with them. Those within 0.3 eV can differ, since a flatter band nearby can outweigh that state.", "The rest of the states lies in shells that aren't named, such as most elements' outer s, or in no orbital, as between the atoms. Most metals' empty p shells aren't projected on, so their neighbours' counts and shares take in part of that weight.", "The d shells of La and Y are wide enough to take in part of the neighbours' states, so their weight in the filled states can be too high.", "The f shell of La is empty in the free atom, so its count is mixed in from other states, and its weight in the filled states depends much on the projection.", "r²SCAN puts the empty f levels of La too low, so their share of the lowest empty states can be too high.", "The remaining notes are on the crystal's structure and ground state.", "The gap of a halide in r²SCAN+rVV10 is typically 25 to 35% too narrow, by our tests."], "values": {"filled_shells": {"La 5d": {"electrons_per_atom": 1.5, "centre_eV": null, "lower_mark_eV": null, "upper_mark_eV": -0.6}, "La 4f": {"electrons_per_atom": 0.2, "centre_eV": -0.76, "lower_mark_eV": -1.6, "upper_mark_eV": -0.1}, "Y 4d": {"electrons_per_atom": 1.6, "centre_eV": null, "lower_mark_eV": null, "upper_mark_eV": -0.8}, "Cl 3p": {"electrons_per_atom": 5.4, "centre_eV": -1.02, "lower_mark_eV": -2.1, "upper_mark_eV": -0.2}}, "shares_within_0.3_eV_of_the_valence_band_top_percent": {"Cl 3p": 97, "La 5d": 1, "La 4f": 1, "Y 4d": 1, "the rest": 1}, "shares_within_0.3_eV_of_the_conduction_band_bottom_percent": {"La 4f": 94, "Y 4d": 3, "Cl 3p": 1, "La 5d": 1, "the rest": 1}, "shares_of_the_highest_filled_state_percent": {"Cl 3p": 98, "La 4f": 1, "the rest": 1}, "shares_of_the_lowest_empty_state_percent": {"La 4f": 85, "Y 4d": 12, "Cl 3p": 1, "the rest": 2}}, "structure": {"cell": {"a": 6.571, "c": 18.791}, "sites": [["La", "3a", 0, 0, 0], ["Y", "3b", 0, 0, 0.5], ["Cl", "18f", 0.0133, 0.331, 0.2476]], "relaxed_in": "r²SCAN+rVV10", "starting_structure": "a calculated one from the Alexandria database"}, "ground_state": {"method": "r²SCAN+rVV10", "program": "our DFT code", "energy_above_hull_meV_per_atom": 85, "magnetic_order": "none"}, "notes_on_the_results": {"notes": ["Part of La 5d lies far down, among the s bands, which pull its lower mark down to −13.2 eV, and can pull its centre too, which comes out at −3.18 eV, so neither is given as a value.", "Part of Y 4d lies far down, among the s bands, which pull its lower mark down to −13.1 eV, and can pull its centre too, which comes out at −3.11 eV, so neither is given as a value.", "Energies are from the valence-band top, and states are counted down to −12 eV, or −17 for La 5d, Y 4d and Cl 3p. A shell may have gaps between its marks, so its centre is a mean and needn't be a level. Weight in a distant band can pull a mark far out, and the centre too."]}, "run_times": {"this_property": ["Our DFT code, r²SCAN+rVV10 single point with density of states (8 atoms, 5×5×5 k-mesh, 10×10×10 k-mesh for the density of states): 9 s on 16 vCPUs (AMD EPYC)."]}}